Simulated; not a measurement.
{"formula": "La2TiIr3Ge4", "space_group": "P-4m2", "property": "plasma frequency and Fermi velocity", "method": {"name": "r²SCAN", "program": "The DFT code and BoltzTraP2 26.3.1", "known_error": "In our tests on 28 metals, its plasma frequencies missed the measured ones by 13% in the median and were mostly too high, most of all in the magnets Fe and FeSn, at 1.7 and 2.6 times the measured."}, "notes": ["BoltzTraP2 interpolated the bands from 115 irreducible k-points. The sums over the Fermi surface are at 300 K, without spin–orbit coupling. The plasma frequency is Drude's, unscreened. All electrons are taken to have one mean free path λ, which isn't calculated. Correlations that make electrons heavier are left out."], "values": {"plasma_frequency_eV": 3.65, "rms_fermi_velocity_1e5_m_per_s": 3.7, "resistivity_times_mean_free_path_1e-16_ohm_m2": 15.6, "lowest_plasma_frequency_eV": 2.09, "highest_plasma_frequency_eV": 4.21, "resistivity_times_mean_free_path_along_best_axis_1e-16_ohm_m2": 12.5, "resistivity_times_mean_free_path_along_worst_axis_1e-16_ohm_m2": 30.6}, "structure": {"cell": {"a": 4.254, "c": 10.615}, "sites": [["La", "2g", 0, 0.5, 0.2588], ["Ti", "1a", 0, 0, 0], ["Ir", "1b", 0.5, 0.5, 0], ["Ir", "2g", 0, 0.5, 0.6215], ["Ge", "1c", 0.5, 0.5, 0.5], ["Ge", "1d", 0, 0, 0.5], ["Ge", "2g", 0, 0.5, 0.8588]], "relaxed_in": "r²SCAN", "starting_structure": "a calculated one from the Alexandria database"}, "ground_state": {"method": "r²SCAN", "program": "dft", "energy_above_hull_meV_per_atom": 74, "magnetic_order": "none"}, "notes_on_the_results": {"notes": ["The plasma frequency is 4.21 eV in the ab plane and 2.09 along c, with a root mean square of 3.65. On their own k-mesh, these sums have 0.71 states per eV and atom at the Fermi level.", "The resistivity times λ is 12.5 × 10⁻¹⁶ Ω m² in the ab plane and 30.6 along c, with a harmonic mean of 15.6."]}, "run_times": {"this_property": ["r²SCAN single point with band energies (10 atoms, 256 k-points, bands at 50 k-points): 34 s on 4 vCPUs (AMD EPYC).", "r²SCAN single point with band energies, 2 runs (10 atoms, 256 k-points): 17 s (bands at 115 k-points) and 28 s (bands at 320 k-points) on 16 vCPUs (AMD EPYC).", "BoltzTraP2, band interpolation and Boltzmann transport, 2 runs (10 atoms, 7 bands): 4 s (50 irreducible k-points) and 4 s (115 irreducible k-points) on 4 vCPUs (AMD EPYC).", "Together these used 15 vCPU-minutes."]}}